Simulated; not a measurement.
{"formula": "Rb3SrCe2O6", "space_group": "C2/m", "property": "a calculation that gave no result", "of": {"calculation": "magnetocrystalline anisotropy", "settings": {"functional": "r2SCAN", "self-consistent": false}}, "method": {"name": "magnetocrystalline anisotropy, for the crystal as relaxed in r²SCAN+U (U = 1 eV on Ce)", "program": "dft"}, "notes": ["The remaining notes are on the crystal's structure and ground state.", "r²SCAN+U can choose the wrong magnetic order, or give one to a crystal that really has none."], "caution": "The crystal's structure or ground state is in some doubt; see the notes after the results.", "structure": {"cell": {"a": 6.324, "b": 10.948, "c": 6.854, "beta": 107.91}, "sites": [["Rb", "2a", 0, 0, 0], ["Rb", "4g", 0, 0.3369, 0], ["Sr", "2d", 0, 0.5, 0.5], ["Ce", "4h", 0, 0.1668, 0.5], ["O", "4i", 0.2032, 0, 0.6807], ["O", "8j", 0.2395, 0.3212, 0.6822]], "relaxed_in": "r²SCAN+U (U = 1 eV on Ce)", "starting_structure": "a guess, made by putting other elements into another crystal's structure, and relaxing or resizing it with learned potentials"}, "ground_state": {"method": "r²SCAN+U", "program": "dft", "energy_above_hull_meV_per_atom": 0, "magnetic_order": "ferromagnetic", "kind_of_order_is_decided_in_this_method": false}, "notes_on_the_results": {"notes": ["The anisotropy is not settled, since the spins' response to spin–orbit coupling could not be solved.", "The remaining notes are on the crystal's structure and ground state.", "The magnetic order is undecided, since the lowest states are too close to rank with confidence.", "The ground state's Fermi level lies less than 0.1 eV above a gap of about 2.4 eV, with 1 electron between them for every 12 atoms, and less than 0.1 eV below a gap of about 1.0 eV, with 1 hole between them for every 12 atoms.", "The crystal comes out as a metal with its U, which suits insulators: a U favours moments, and an order of charges or orbitals that would open a gap can be missed."]}, "run_times": {"this_calculation": ["r²SCAN single point with force-theorem magnetic anisotropy, stopped by an error (12 atoms, 180 k-points, spin-polarised): 65 s on 16 vCPUs (Intel Xeon)."]}}